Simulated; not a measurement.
{"formula": "PtPb2", "space_group": "I4/mcm", "property": "Bader charges", "method": {"name": "r²SCAN, with Bader's analysis of the density", "program": "our DFT code", "known_error": "In our tests on over 100 crystals, our DFT code's and VASP's mean charges of an element differed by 0.01 e in the median, and by about 0.3 e at most, in perchlorates, where our DFT code's match a calculation with all the electrons."}, "notes": ["A Bader charge is not an oxidation state: in a salt it's usually smaller, and in an alloy it also counts how the atoms share the space.", "Our own script averages the atoms' charges, and gives any maximum of the density on a bond between two like atoms of a non-metal or metalloid to those atoms.", "Electrons between the atoms, as in an electride, count as an atom's unless the density has a maximum there.", "The values leave out spin–orbit coupling.", "The remaining notes are on the crystal's structure and ground state.", "A real form can lie above another if it is made at high pressure or temperature. DFT can also misrank two forms, as r²SCAN puts rutile above anatase, and hcp Co above bcc."], "values": {"mean_charges_e": {"Pt": -0.75, "Pb": 0.38}, "mean_basin_volumes_Å3": {"Pt": 22.1, "Pb": 24.7}}, "structure": {"cell": {"a": 7.018, "c": 5.807}, "sites": [["Pt", "4a", 0, 0, 0.25], ["Pb", "8h", 0.1611, 0.6611, 0]], "relaxed_in": "r²SCAN", "starting_structure": "a calculated one from the Materials Project"}, "ground_state": {"method": "r²SCAN", "program": "our DFT code", "energy_above_hull_meV_per_atom": 61, "magnetic_order": "none"}, "notes_on_the_results": {"notes": ["The remaining notes are on the crystal's structure and ground state.", "Another structure of this formula, one built by analogy with a form of PtSn₂, in space group Fm-3m, lies 53 meV per atom below the crystal."]}, "run_times": {"this_property": ["Our DFT code, r²SCAN single point with Bader charges (6 atoms, 9×9×9 k-mesh): 16 s on 4 vCPUs (AMD EPYC)."]}}